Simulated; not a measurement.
{"formula": "MnS2", "space_group": "Pa-3", "property": "the elastic constants, and the bulk, shear and Young's moduli", "method": {"name": "small strains, starting from the crystal as relaxed in vdW-DF-cx", "program": "VASP 6.6.1", "run_in": "vdW-DF-cx", "as_run": ["VASP strained the relaxed crystal, in vdW-DF-cx."], "in_general": "The cell is strained slightly along each independent direction, its atoms are relaxed, and the elastic constants are read from the stresses, in the ground state's own method and magnetic order. The moduli are Hill's means for a dense polycrystal at 0 K. They say how a perfect crystal gives at first, and nothing of when it yields or breaks. Our DFT code, VASP or ABINIT gives the forces and stresses, and our own scripts fit the constants to them. Outside our DFT code they also relax the atoms, and they correct VASP's stress for its cutoff.", "caveats": ["The ground state's runs didn't search the filling of the open d or f shell, so a state of lower energy, perhaps with a gap, may have been missed."]}, "notes": ["VASP strained the relaxed crystal, in vdW-DF-cx."], "structure": {"cell": {"a": 5.468}, "sites": [["Mn", "4a", 0, 0, 0], ["S", "8c", 0.38, 0.38, 0.38]], "relaxed_in": "vdW-DF-cx", "starting_structure": "a measured one from the Crystallography Open Database"}, "values": {"bulk_modulus_in_GPa": 155, "shear_modulus_in_GPa": 108, "Young's_modulus_in_GPa": 263}, "notes_on_the_results": {"notes": ["Elastic constants in GPa (atoms relaxed under strains of about 2%): C₁₁ = 374, C₁₂ = 45.8, C₄₄ = 81.2.", "A polycrystal, by Hill's mean: bulk modulus 155 GPa, shear modulus 108 GPa, Young's modulus 263 GPa, Poisson's ratio 0.22."]}, "run_times": {"this_calculation": ["The learned potential PET-OMat, finite-difference Hessian to precondition DFT's relaxation, 3 runs (12 atoms): 8 to 9 s each on 4 vCPUs (Intel Xeon), summing to 26 s.", "VASP, vdW-DF-cx relaxation in a fixed cell for the elastic constants, 3 runs (12 atoms, 11×11×11 k-mesh, spin-polarised): from 11 min (2 steps) to 73 min (3 steps) on 16 vCPUs, summing to 2.5 h.", "Together these used 40 vCPU-hours."]}}